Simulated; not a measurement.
{"formula": "ThRh2Ge2", "space_group": "I4/mmm", "property": "dilute substitutional solute", "of": {"solute": "B", "on_the_site_of": "Ge"}, "method": {"name": "r²SCAN supercell, relaxed in a fixed cell and corrected for its strain", "program": "dft", "known_error": "In pure non-magnetic metals, plain r²SCAN missed 22 measured heats of solution by 0.13 eV on average and up to 0.5, 32 changes of volume by 0.6 Å³ and up to 3.8, with transition metals' the worst, and 18 bindings with a vacancy by 0.07 eV and up to 0.2, and all three heats at saturation were 0.3 to 0.7 eV too high; no compound was checked."}, "notes": ["One atom of B took the place of one of Ge in a supercell of 50 atoms that repeats every 9.3 Å, and the atoms were relaxed in the fixed cell.", "The values leave out spin–orbit coupling.", "The remaining notes are on the crystal's structure and ground state.", "A real form can lie above another if it is made at high pressure or temperature. DFT can also misrank two forms, as r²SCAN puts rutile above anatase, and hcp Co above bcc."], "values": {"replaces": "Ge", "heat_of_solution_from_its_element_eV": 0.15, "chemical_potential_of_the_replaced_atom_for_that_heat_from_its_element_eV": -0.73, "heat_of_solution_at_saturation_eV": 0.71, "change_of_volume_Å3_per_solute_atom": -7.1}, "structure": {"cell": {"a": 4.176, "c": 10.388}, "sites": [["Th", "2a", 0, 0, 0], ["Rh", "4d", 0, 0.5, 0.25], ["Ge", "4e", 0, 0, 0.3777]], "relaxed_in": "r²SCAN", "starting_structure": "a calculated one from the Materials Project"}, "ground_state": {"method": "r²SCAN", "program": "dft", "energy_above_hull_meV_per_atom": 23, "magnetic_order": "none"}, "notes_on_the_results": {"notes": ["Its heat of solution on Ge is 0.15 eV, counted from α-rhombohedral B (space group R-3m). That is for the growth of the host that favours the solute most, with a chemical potential, counted from the element at 0 K, of −0.73 eV for Ge, in equilibrium with solid ThRh₆Ge₄ (structure by analogy) and solid Th₃Rh₄Ge₄ (structure by analogy). At saturation the heat on Ge is 0.71 eV, with chemical potentials, counted from the elements at 0 K, of −0.44 eV for B and −0.61 eV for Ge, in equilibrium with solid Th₃Rh₄Ge₄ (structure by analogy), solid ThRhB₄ (structure by analogy) and solid ThRh₃B from the Materials Project. That heat depends on how stable solid Th₃Rh₄Ge₄ and solid ThRhB₄ really are, for which only a predicted structure was used. The higher the heat at saturation, the less dissolves there. The other elements' sites weren't calculated, and may be cheaper.", "Relaxing moves the nearest atoms: 4 Rh by 0.14 Å inwards; 1 Ge by 0.06 Å inwards. The B ends 0.37 Å off the site, and as nearest neighbours has 4 Rh at 2.16 Å and 1 Ge at 2.85 Å. By the cell's stress and the host's bulk modulus, each atom of B would shrink the crystal by 7.1 Å³, or 39% of a mean atom's volume. For the fixed cell's strain, 0.02 eV has been taken off its energy there. This state has no moments, and no run started with one on the solute.", "No site between the atoms was calculated, and B usually prefers one in a metal. The cell was relaxed again after the B had been pushed 0.3 Å off its place, so that no symmetry could hold it. That gained no more than 0.02 eV. A lower form may still have been missed. Zero-point motion and the entropy of vibrations are left out.", "The remaining notes are on the crystal's structure and ground state.", "The crystal lies 23 meV per atom above another structure of this formula, one built by analogy in space group P4/nmm."]}, "run_times": {"this_property": ["Choice of a supercell: 2 s on 16 vCPUs (Intel Xeon).", "r²SCAN single point, 5 runs: from 35 s (5 atoms, 1,750 k-points) to 8.7 min (50 atoms, 175 k-points) on 16 vCPUs (Intel Xeon), summing to 13 min.", "r²SCAN relaxation in a fixed cell, 3 runs (50 atoms, 18 k-points): from 55 s (7 steps) to 1.8 min (6 steps) on 16 vCPUs, summing to 4.0 min.", "Together these used 4.6 vCPU-hours.", "Its runs, timed or not, include those on the perfect crystal, but not any shared ones behind its elements' energies and its competing phases."]}}